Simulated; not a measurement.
{"film": "Ir", "face": "Ir(100)", "precursor": "Ir(MeCp)(cod)", "co_reactants": ["O3"], "abbreviations": {"MeCpH": "1-methylcyclopentadiene, C6H8", "MeCp": "methylcyclopentadienyl, C6H7", "cod": "1,5-cyclooctadiene, C8H12"}, "about": "A calculated cycle of thermal atomic layer deposition (ALD), in growth on one face of the film itself, so it says nothing of nucleation on another material. Its values are calculated, and use a measurement only where they say so. The precursor and the process may never have been tried, and volatility wasn't calculated. * marks an adsorbed species, (g) a gas and (s) a solid. Formulas show which atoms are joined, and no multiple bonds.", "caveat": "In rev-vdW-DF2's tests of this slab with Cl, CO and an adatom, a finer k-mesh than the energies' moved an energy of adsorption by up to 0.009 eV (0.5%), a wider cell (where the site was the same) by 0.02 eV (0.9%), and more held layers by 0.06 eV (3.3%), where the percentages are of those energies' mean size. This face is as it was cut. A real clean Ir(100) takes on a denser, nearly hexagonal top layer, which many adsorbates undo, and which wasn't calculated.", "series": ["Thermal ALD on Ir(100) with O3, in which the metal's precursor changes", "Thermal ALD on Ir(100) from Ir(MeCp)(cod), in which the co-reactant changes", "Thermal ALD from Ir(MeCp)(cod) and O3, in which the film or its face changes"], "conditions": "Ir(MeCp)(cod) at 10 Pa for 2 s, then O3 at 100 Pa for 10 s, each followed by 5 s in vacuum.", "method": {"slab": "The slab was cut from the crystal at rev-vdW-DF2's lattice (a = 3.859 Å), and is 7.7 Å thick, with its lowest 60% of atoms held. In rev-vdW-DF2 its surface energy is 22% above that of the lowest face that was tried, (111).", "dft": "Plane-wave PAW DFT in our DFT code. Each adsorbed fragment and each step was calculated alone on a slab about 11 to 14 Å wide. Learned potentials proposed poses and paths, and rev-vdW-DF2 gave the structures and the adsorbates' harmonic vibrations. r²SCAN+rVV10, optB88-vdW and RPBE are single points on those. optB88-vdW is close kin to rev-vdW-DF2, so their agreement shows little. RPBE has no dispersion, and can leave a molecule unbound on those structures, which acts as a false barrier to its landing, so its kinetics means little for bulky precursors.", "network": "The steps were listed by rule: the loss of each ligand, the scissions of small fragments, chosen transfers of H and of ligands, and the ways to volatile products. A step outside that list may be faster. A metal complex or silane that any of our cycles doses is taken only in the pose in which it lands, even where a step makes it on the face. Some have a form that is lower by 0.2 to about 2 eV, so such a step can be far too slow. A larger ligand breaks down only by the one or two routes that a rough search with the learned potential PET-MAD found easiest, and takes H in one order. That choice matters: for one Ru precursor, adding other cycles' carbon fragments cut the growth 7 to 600 times, and the precursor's own deposition thousands of times.", "rates": "Harmonic transition-state theory, on the adsorbates' own modes less a saddle's lowest, with those under 50 cm⁻¹ raised to that, and ideal gases with their full entropy. There's no tunnelling, and equivalent paths count once. Diffusion and a molecule's landing in its adsorbed state are assumed to have no barrier. An atom joins or leaves a solid, with no barrier, as a bare adatom. On a flat face a lone one usually lies well above the solid, so the last ligand may leave more easily at a real step or island. A metal atom can also do so with one of the face's O, as at a kink, and in a further run with one halogen. Either can give etching, which may or may not be real. Where DFT's layers of a compound film's own elements, or of Al or Zn, gather into islands, atoms also pass straight between those and the solids, which can speed etching as well as growth, though a step's values are a lone adatom's. Other atoms first have to leave theirs.", "simulation": "Our own mean-field rate equations, with 15 sites a nm² and nothing fitted to measurements, ran from the clean face for up to 100 cycles. Residues can go on building up for thousands, so even a growth that isn't marked as still changing may later fall, or stop. By-products never return, one with a metal, Si or B but no C or H leaves no faster than its vapour pressure in that functional allows (where it isn't also a reactant, and the calculated solids and 100 Pa of O2 can make it up; RPBE's is often many powers of ten above the others', and can give false etching), and the face keeps its structure. In a cycle, residues stay on top and block the face, and a solid that their chemical potentials favour is only noted. The precursor was also run by itself, on the steps that all its cycles on this face share, and once more with its metal's carbides, nitrides, oxides and phosphides free to grow and one atomic layer of the film within reach. Any carbon of its own can also become graphite, with no barrier, in a third such run, and in no other. In those three its own O, and its N except on a nitride, are crowded as its other fragments are. No other solid has a surface of its own, so the model can miss the growth of an oxide that ends a real window. The cycles ended sooner only where they repeated exactly, or were very slow to integrate. Any others are marked as still changing if their deposit varied by over 5% plus 0.005 atoms a nm² in the last 30, unless they swing. A swing's mean can depend on the time steps. Bare foreign adatoms that are under 1e-20 a site name no solid, unless the face also holds islands of them, or bare carbon chains.", "crowding": "A fragment's binding weakens as in DFT's layers of it, or of one with the same two or more atoms other than H, and steeply beyond the densest, which a small cell can make too sharp for a large ligand. Any other, and NH3, is raised by the layer's spreading pressure times its van der Waals footprint, and if it's volatile by at most its binding. Any attraction in DFT's layers is left out, unless single atoms gather into islands. A gas with a calculated vapour pressure counts as volatile above 1e-4 Pa, a sharp switch that can itself start or stop the growth. Only this cycle's own layers lend their curves, so another cycle on this face may crowd the same fragment differently. A molecule that may lie on top of the layer takes almost no room, so one that evaporates slowly can pile up past a layer. A metal complex's saddle is raised as its reactants are, and any other by the mean of its two sides. There are no hydrogen bonds between unlike species, so NH3 and H2O are hindered too much. In 5678 of our rev-vdW-DF2 calculations of a fragment or a saddle in a layer of another, made after this rule was chosen, the mean rise was 0.52 eV, and 0.80 eV by this rule, whose mean error was 0.50 eV (77% of the rises' mean size). 40% of those layers were of O, CO, Cl or F, and 75% on pure metals. A full layer can jam, since a step's products need their whole size in it, which can give a false lack of growth. Growth can be very sensitive to those sizes: making one residue 7% smaller cut one cycle's a hundredfold, and giving fragments that differ only in H their own sizes, in place of one, moved some onsets by over 200 K, in several functionals alike. The model also assumes that H crowds only H, that bare metal atoms crowd only each other, that a co-reactant's own O, N, halogen, Si, B, Al or Zn species crowd only each other (but for O beside a halide or oxide precursor), and that all the rest crowd each other. In DFT's layers those groups do crowd each other. The assumption stands in for a real layer's defects and for reactions on top of it, so the groups' amounts can add up to more than a real face holds. One further run has a single group. Where a layer was calculated in two cells, and its lone fragment binds more strongly in the wider one than in the narrower, that gain is left out, as is any smaller repulsion."}, "checks_against_measurements": ["This model missed our pass mark against published processes (70% of each outcome right, and temperatures within 50 K, better than guessing their median and 75% in order). So did an earlier version, whose cases guided its changes. It ran at its own doses, on flat faces, and is fitted to no case, but wasn't built blind to any. Growth counted, self-limited or not, at any temperature that the paper tried, unless one foreign solid stayed favoured. The figures are rev-vdW-DF2's. Its new cases are too few for a pass. Of 6 processes that grew the metal, it grew it in 3, but all of those are just old cases with one more dose. In 6 that grew an oxide or a nitride, it grew no metal, but nothing else either. For 7 precursors, its temperatures of decomposition were a mean 219 K from the published ones (42% of the absolute temperature; +162 K with its sign), or 120 K (23%; +40 K) if their carbon can become graphite, against 85 K for guessing their median. Many of the published ones are only upper bounds, and one is disputed. On the old cases, which are no test of the changes, it grew the metal in 19 of the 24 that did (RPBE in 4, and rev-vdW-DF2 in 2 if every adsorbate crowds every other), and wrongly in 3 of the 11 that didn't. It was off by 78 K (16%; +58 K) in 18 lowest reported temperatures of growth, against 47 K for guessing, and by 267 K (50%; +255 K) in 8 of decomposition, or 126 K (24%; +37 K) with graphite, against 86 K. Temperatures outside 50 to 650 °C count as those ends, and without graphite 9 of the 15 precursors didn't decompose below 650 °C. Most of the processes that grew the metal burn the ligands of Ru, Rh or Ir, and none confirms the model's growth from a chloride, or of a silicide or an aluminide.", "The model also missed our pass mark on published processes for Co, Cu, Ni, Pt, W and four nitrides, with no silicide or aluminide among them. They were listed beforehand, but the model was then changed after runs on closely related cycles, and a few weren't calculated. In rev-vdW-DF2 it grew the metal in 13 of 15 that did (7 if every adsorbate crowds every other, and 4 in RPBE), though two of those were only a Cu precursor's own decomposition. The count stayed at 13 until more of nitrogen's steps were added, which made it 14, but that came after these results had been seen, so the gain is no test. It grew the metal in just 2 of 12 more that had been set aside as poorer tests. It grew a conducting nitride in 2 of 10 that did, and only from 450 °C. Of 28 that gave an oxide, another nitride or nothing, it wrongly grew the conductor in 11 (4 with that crowding), and nothing in 14. With O₂ or O₃ as the only co-reactant, all 12 processes of Co, Cu, Ni and W really gave oxides, but it gave the metal in 7. It was off by a mean 122 K (23% of the absolute temperature; +89 K with its sign) in 11 lowest reported temperatures of growth, most of all on the nitrides, against 79 K for guessing their median. In 11 temperatures of decomposition, many only bounds and none on Cu or Ni, it was off by 264 K (51%; +264 K), or 135 K (26%; +84 K) with graphite, against 66 K. Those figures count as 650 °C the 2 that didn't grow below that, and the 7 that didn't decompose (1 with graphite).", "Against the tabulated enthalpies of 26 whole reactions of 12 precursors (halides, carbonyls and RuO₄), for each molecule of precursor, the mean absolute error was 1.57 eV (47% of the mean size) in rev-vdW-DF2, 1.59 (47%) in r²SCAN+rVV10, 1.94 (57%) in optB88-vdW and 1.76 (52%) in RPBE. Every one was too far uphill in every method, so the methods' spread doesn't show this error. VASP repeated three of them in all but RPBE, and was a further 0.05 to 0.36 eV uphill (2% to 13% of the error). In rev-vdW-DF2, 93 differences between them of over 0.3 eV (5.1 on average) were 15% off, and 95% had the right sign. So rev-vdW-DF2 missed our pass mark (0.5 eV and 15%). For 3 that burn two precursors' ligands, the mean absolute error was 5.53 eV (8.9% of the mean size) in rev-vdW-DF2, 4.46 (7.1%) in r²SCAN+rVV10, 5.67 (9.1%) in optB88-vdW and 4.88 (7.8%) in RPBE. So rev-vdW-DF2 missed our pass mark (the same).", "Against 15 barriers of small molecules on Ru, Rh, Ir and NiAl, derived from measurements (three are those of functionals that match molecular beams, one of them RPBE), the mean absolute error was 0.41 eV (46% of the mean size) in rev-vdW-DF2, 0.50 (55%) in r²SCAN+rVV10, 0.35 (39%) in optB88-vdW and 0.16 (18%) in RPBE. On average rev-vdW-DF2 put the 7 from the gas 0.56 eV (77%) too low, the 5 splittings on the surface 0.29 eV (31%) too low and the 3 recombinations 0.28 eV (22%) too high. In rev-vdW-DF2, 29 differences between them of over 0.2 eV (0.87 on average) were 58% off, and 86% had the right sign. So rev-vdW-DF2 missed our pass mark (0.2 eV and 25%, with differences under 50% off and 85% right in sign). RPBE met it. Trends between faces are barely tested. No measured case had a halogen, a precursor or a large ligand, or was on Mo or a silicide.", "Against 9 binding energies of H, O and small molecules on Ru, Rh and Ir, derived from measurements, the mean absolute error was 0.33 eV (29% of the mean size) in rev-vdW-DF2, 0.49 (43%) in r²SCAN+rVV10, 0.33 (29%) in optB88-vdW and 0.29 (25%) in RPBE. In rev-vdW-DF2, all of them were too strong. RPBE's error is mostly that of NH₃ and two alkanes, which it binds too weakly or not at all. In rev-vdW-DF2, 7 differences between them of over 0.2 eV (0.61 on average) were 25% off, and 100% had the right sign. So rev-vdW-DF2 missed our pass mark (0.2 eV and 25%, with differences under 50% off and 85% right in sign). Trends between faces are barely tested. No measured case had a halogen, a precursor or a large ligand, or was on Mo or a compound."], "this_network": {"fragments": 169, "steps": {"with a saddle": 274, "with no saddle on their lowest proposed path": 4, "with an estimated top": 8, "dropped, since a fragment of theirs falls apart by itself": 2, "left out for want of a value": 1}, "layers": 13, "left_out": ["C2H5* → CH3* + CH2*"]}, "how_steps_are_given": "Each functional's list is the reaction energy and the barrier (electronic, in eV), and log10 of the rate constant per second at 200, 300 and 400 °C. All are for the bare face, and count from reactants that lie apart, so crowding changes them. A rate is the constant times each reactant's coverage, and a landing's is for one site at its dose's pressure. The bonds and the prefactor are rev-vdW-DF2's, and the prefactor goes with the electronic barrier at 300 °C. The lists of fastest steps rank only scissions, chosen transfers and desorption, and not additions or most other reverse steps, which may be faster.", "cycle": {"simulation": "rev-vdW-DF2's at 300 °C", "outcome": "self-limited growth", "its last cycle's balance for each Ir atom, to two figures, without traces but with side reactions, which an endless supply of gas can make huge": "Ir(MeCp)(cod)(g) + 9.4e+06 O3(g) → Ir(s) + 14 CO2(g) + 0.29 CO(g) + 1.6 H2(g) + 1.4e+07 O2(g) + 8 H2O(g)", "route": "One closed route along that cycle's net flows, for one unit of Ir. Others run beside it, so its net reaction needn't be the balance.", "net": {"reaction": "Ir(MeCp)(cod)(g) + 75/2 O3(g) → Ir(s) + 14 CO2(g) + 75/2 O2(g) + 19/2 H2O(g)", "electronic energy, and free energy at 200, 300 and 400 °C with each gas at 1 bar, in eV": {"rev-vdW-DF2": [-127.19, -142.39, -145.69, -148.91], "r²SCAN+rVV10": [-144.88, -160.08, -163.38, -166.6], "optB88-vdW": [-129.15, -144.35, -147.65, -150.87], "RPBE": [-132.62, -147.82, -151.12, -154.34]}, "agreement": "The functionals agree on the sign at 300 °C, where they differ by up to 17.69 eV, or 12% of its mean size.", "by_other_methods": {"about": "Enthalpy at 298 K, partly from measurement. The gases and the solid's free atoms are in each method, in Gaussians, with rev-vdW-DF2's vibrations. The atoms condense by their elements' measured enthalpies of sublimation (CRC Handbook, 2000), and a compound forms from its elements in rev-vdW-DF2. It has no spin–orbit coupling, whose lowering of a heavy atom would put deposition further downhill. No rate or simulation uses it. Against the tabulated enthalpies of 12 reductions of gaseous halides and oxides by H₂, the mean absolute error was 0.46 eV (20% of the mean size) in ωB97M-V, 0.55 (23%) in ωB97M(2) and 0.35 (15%) in CCSD(T). So ωB97M-V missed our pass mark (0.5 eV and 15%). On the 26 reactions by which the slabs' methods were checked, the mean absolute error was 0.72 eV (21% of the mean size) in ωB97M-V, 0.85 (25%) in ωB97M(2) and 0.32 (9.4%) in CCSD(T). On the 3 that burn ligands, the mean absolute error was 1.68 eV (2.7% of the mean size) in ωB97M-V, 1.68 (2.7%) in ωB97M(2) and 0.32 (2.1%) in CCSD(T) (on the 1 that gave a value). No scored case had Rh or Ir.", "enthalpy_at_25_°C_eV": {"CCSD(T)": -140.7, "ωB97M-V": -151.94, "ωB97M(2)": -149.95}}}, "doses": [{"dose": "Ir(MeCp)(cod)", "sum": "Ir(MeCp)(cod)(g) + 21/2 O* → Ir(s) + CCHCHCCCHCHC* + CCHCHC* + 2 CO2(g) + 13/2 H2O(g)", "steps": [{"step": "Ir(MeCp)(cod)(g) → Ir(MeCp)(cod)*", "rev-vdW-DF2": [-1.7, 0.0, 3.6, 3.6, 3.5], "r²SCAN+rVV10": [-2.11, 0.0, 3.6, 3.6, 3.5], "optB88-vdW": [-1.71, 0.0, 3.6, 3.6, 3.5], "RPBE": [0.1, 0.1, -2.6, -2.3, -2.1]}, {"step": "Ir(MeCp)(cod)* + O* → Ir(cod)* + cyclo[C(CH3)CH(O)CHCHCH]*", "note": "Its top isn't a converged saddle, but is held where a learned potential's was.", "rev-vdW-DF2": [-3.31, 0.0, 13.0, 13.0, 12.9], "r²SCAN+rVV10": [-3.63, 0.0, 13.0, 13.1, 13.1], "optB88-vdW": [-3.25, 0.0, 12.7, 12.6, 12.5], "RPBE": [-2.52, 0.1, 11.1, 11.2, 11.4], "log10_prefactor": 13.0}, {"step": "Ir(cod)* → Ir(cyclo[CCH2CH2CHCHCH2CH2CH])* + H*", "rev-vdW-DF2": [-0.24, 0.55, 8.3, 9.1, 9.6], "r²SCAN+rVV10": [-0.46, 0.46, 9.3, 9.9, 10.3], "optB88-vdW": [-0.04, 0.7, 6.7, 7.7, 8.4], "RPBE": [0.33, 0.92, 4.4, 5.8, 6.8], "bonds_at_the_saddle": "C–H 1.43 Å", "log10_prefactor": 13.9}, {"step": "Ir(cyclo[CCH2CH2CHCHCH2CH2CH])* → Ir* + cyclo[CCH2CH2CHCHCH2CH2CH]*", "note": "In DFT further bonds parted beyond its top.", "rev-vdW-DF2": [0.47, 2.0, 3.9, 5.3], "r²SCAN+rVV10": [0.46, 1.11, 2.6, 4.5, 5.7], "optB88-vdW": [0.44, 1.26, 1.0, 3.1, 4.6], "RPBE": [0.76, 1.67, -3.3, -0.5, 1.6], "bonds_at_the_saddle": "Ir–C 2.31 Å", "log10_prefactor": 14.2}, {"step": "cyclo[CCH2CH2CHCHCH2CH2CH]* → cyclo[CCCH2CH2CHCHCH2CH2]* + H*", "rev-vdW-DF2": [-0.8, 0.12, 12.7, 12.8, 12.8], "r²SCAN+rVV10": [-0.87, 0.08, 13.0, 13.0, 13.1], "optB88-vdW": [-0.7, 0.16, 12.2, 12.4, 12.5], "RPBE": [-0.66, 0.16, 12.2, 12.3, 12.5], "bonds_at_the_saddle": "C–H 1.45 Å", "log10_prefactor": 13.8}, {"step": "cyclo[CCCH2CH2CHCHCH2CH2]* → cyclo[CCCH2CH2CCHCH2CH2]* + H*", "rev-vdW-DF2": [-0.44, 0.19, 11.9, 12.1, 12.3], "r²SCAN+rVV10": [-0.63, 0.16, 12.3, 12.4, 12.5], "optB88-vdW": [-0.42, 0.26, 11.2, 11.6, 11.8], "RPBE": [-0.45, 0.26, 11.2, 11.5, 11.8], "bonds_at_the_saddle": "C–H 1.53 Å", "log10_prefactor": 13.8}, {"step": "cyclo[CCCH2CH2CCHCH2CH2]* → cyclo[CCCH2CH2CCCH2CH2]* + H*", "rev-vdW-DF2": [-0.57, 0.11, 12.9, 12.9, 12.9], "r²SCAN+rVV10": [-0.53, 0.2, 11.9, 12.1, 12.2], "optB88-vdW": [-0.5, 0.18, 12.1, 12.2, 12.4], "RPBE": [-0.44, 0.22, 11.7, 11.9, 12.1], "bonds_at_the_saddle": "C–H 1.46 Å", "log10_prefactor": 13.9}, {"step": "cyclo[CCCH2CH2CCCH2CH2]* → cyclo[CCCH2CH2CCCH2CH]* + H*", "rev-vdW-DF2": [-0.18, 0.83, 6.0, 7.3, 8.2], "r²SCAN+rVV10": [-0.3, 0.66, 7.8, 8.8, 9.4], "optB88-vdW": [-0.1, 0.91, 5.2, 6.6, 7.6], "RPBE": [-0.09, 0.88, 5.4, 6.8, 7.8], "bonds_at_the_saddle": "C–H 1.55 Å", "log10_prefactor": 14.6}, {"step": "cyclo[CCCH2CH2CCCH2CH]* → cyclo[CCCH2CH2CCCHCH]* + H*", "rev-vdW-DF2": [-0.14, 1.13, 3.8, 5.6, 6.9], "r²SCAN+rVV10": [-0.26, 1.06, 4.6, 6.3, 7.5], "optB88-vdW": [-0.09, 3.3, 5.2, 6.6], "RPBE": [-0.09, 1.17, 3.4, 5.3, 6.6], "bonds_at_the_saddle": "C–H 1.55 Å", "log10_prefactor": 15.6}, {"step": "cyclo[CCCH2CH2CCCHCH]* → cyclo[CCCH2CHCCCHCH]* + H*", "rev-vdW-DF2": [-0.08, 0.92, 4.6, 6.1, 7.1], "r²SCAN+rVV10": [-0.2, 0.89, 4.9, 6.3, 7.3], "optB88-vdW": [0.0, 1.01, 3.6, 5.3, 6.4], "RPBE": [0.04, 1.05, 3.3, 5.0, 6.2], "bonds_at_the_saddle": "C–H 1.35 Å", "log10_prefactor": 14.2}, {"step": "cyclo[CCCH2CHCCCHCH]* → CCH2CHCCCHCHC*", "rev-vdW-DF2": [-0.76, 1.25, 1.0, 3.2, 4.8], "r²SCAN+rVV10": [-0.9, 1.35, -0.1, 2.3, 4.0], "optB88-vdW": [-0.79, 1.19, 1.7, 3.8, 5.3], "RPBE": [-0.77, 1.22, 1.3, 3.5, 5.1], "bonds_at_the_saddle": "C–C 2.02 Å", "log10_prefactor": 14.2}, {"step": "cyclo[C(CH3)CH(O)CHCHCH]* → cyclo[C(CH3)CH(O)CHCCH]* + H*", "rev-vdW-DF2": [0.26, 0.84, 5.9, 7.2, 8.2], "r²SCAN+rVV10": [0.2, 0.85, 5.9, 7.2, 8.2], "optB88-vdW": [0.36, 0.95, 4.8, 6.3, 7.4], "RPBE": [0.35, 0.92, 5.1, 6.5, 7.6], "bonds_at_the_saddle": "C–H 1.60 Å", "log10_prefactor": 14.7}, {"step": "CCH2CHCCCHCHC* → CCHCHCCCHCHC* + H*", "rev-vdW-DF2": [-0.18, 0.79, 6.2, 7.4, 8.3], "r²SCAN+rVV10": [-0.28, 0.78, 6.3, 7.5, 8.4], "optB88-vdW": [-0.1, 0.87, 5.3, 6.7, 7.7], "RPBE": [-0.06, 0.89, 5.1, 6.5, 7.5], "bonds_at_the_saddle": "C–H 1.47 Å", "log10_prefactor": 14.4}, {"step": "cyclo[C(CH3)CH(O)CHCCH]* → cyclo[C(CH3)CCCHCH(O)]* + H*", "rev-vdW-DF2": [-0.09, 0.48, 9.2, 9.9, 10.4], "r²SCAN+rVV10": [-0.15, 0.47, 9.2, 10.0, 10.5], "optB88-vdW": [-0.05, 0.53, 8.7, 9.5, 10.1], "RPBE": [-0.05, 0.51, 8.9, 9.6, 10.2], "bonds_at_the_saddle": "C–H 1.57 Å", "log10_prefactor": 14.1}, {"step": "cyclo[C(CH3)CCCHCH(O)]* → cyclo[C(CH2)CCCHCH(O)]* + H*", "rev-vdW-DF2": [-0.05, 0.74, 6.5, 7.6, 8.4], "r²SCAN+rVV10": [-0.13, 0.72, 6.7, 7.8, 8.6], "optB88-vdW": [0.02, 0.82, 5.6, 6.9, 7.8], "RPBE": [0.06, 0.88, 5.0, 6.4, 7.4], "bonds_at_the_saddle": "C–H 1.53 Å", "log10_prefactor": 14.1}, {"step": "cyclo[C(CH2)CCCHCH(O)]* → cyclo[C(CH)CCCHCH(O)]* + H*", "rev-vdW-DF2": [0.26, 0.88, 5.1, 6.6, 7.6], "r²SCAN+rVV10": [0.14, 0.82, 5.7, 7.0, 8.0], "optB88-vdW": [0.34, 0.96, 4.2, 5.8, 6.9], "RPBE": [0.41, 1.02, 3.6, 5.3, 6.5], "bonds_at_the_saddle": "C–H 1.59 Å", "log10_prefactor": 14.3}, {"step": "cyclo[C(CH)CCCHCH(O)]* → cyclo[C(CH)CCCCH(O)]* + H*", "rev-vdW-DF2": [0.39, 0.97, 4.2, 5.8, 6.9], "r²SCAN+rVV10": [0.29, 0.93, 4.6, 6.1, 7.2], "optB88-vdW": [0.48, 1.06, 3.3, 5.0, 6.2], "RPBE": [0.48, 1.04, 3.4, 5.1, 6.3], "bonds_at_the_saddle": "C–H 1.59 Å", "log10_prefactor": 14.3}, {"step": "cyclo[C(CH)CCCCH(O)]* → CHC(C)CH(O)CC*", "rev-vdW-DF2": [-0.21, 0.79, 5.4, 6.9, 7.9], "r²SCAN+rVV10": [-0.3, 0.81, 5.2, 6.7, 7.7], "optB88-vdW": [-0.2, 0.76, 5.7, 7.1, 8.0], "RPBE": [-0.22, 0.81, 5.2, 6.7, 7.7], "bonds_at_the_saddle": "C–C 2.23 Å", "log10_prefactor": 13.8}, {"step": "CHC(C)CH(O)CC* → CHC(C)CHO* + C2*", "rev-vdW-DF2": [-0.23, 0.41, 8.9, 9.7, 10.2], "r²SCAN+rVV10": [-0.14, 0.42, 8.8, 9.6, 10.2], "optB88-vdW": [-0.39, 0.31, 10.0, 10.6, 11.0], "RPBE": [-0.7, 0.3, 10.1, 10.6, 11.0], "bonds_at_the_saddle": "C–C 2.17 Å", "log10_prefactor": 13.3}, {"step": "Ir* → Ir(s)", "reaction_energy_eV": {"rev-vdW-DF2": -0.85, "r²SCAN+rVV10": -0.91, "optB88-vdW": -0.74, "RPBE": -0.7}}, {"step": "CHC(C)CHO* + O* → OCHC(C)CHO*", "rev-vdW-DF2": [-0.68, 0.82, 4.4, 5.9, 6.9], "r²SCAN+rVV10": [-0.64, 0.92, 3.3, 5.0, 6.2], "optB88-vdW": [-0.68, 0.87, 3.8, 5.4, 6.5], "RPBE": [-0.66, 0.87, 3.8, 5.4, 6.5], "bonds_at_the_saddle": "C–O 2.02 Å", "log10_prefactor": 13.1}, {"step": "OCHC(C)CHO* → CCCHO* + HCO*", "rev-vdW-DF2": [-0.12, 0.98, 3.1, 4.7, 5.9], "r²SCAN+rVV10": [-0.38, 0.88, 4.2, 5.6, 6.7], "optB88-vdW": [0.04, 1.12, 1.6, 3.5, 4.9], "RPBE": [0.3, 1.27, 0.0, 2.2, 3.7], "bonds_at_the_saddle": "C–C 1.88 Å", "log10_prefactor": 13.3}, {"step": "CCCHO* → HCO* + C2*", "rev-vdW-DF2": [0.11, 0.86, 4.4, 5.9, 7.0], "r²SCAN+rVV10": [0.11, 0.95, 3.4, 5.1, 6.4], "optB88-vdW": [0.06, 0.8, 5.1, 6.5, 7.5], "RPBE": [0.12, 0.76, 5.4, 6.8, 7.8], "bonds_at_the_saddle": "C–C 2.14 Å", "log10_prefactor": 13.5}, {"step": "HCO* → CO* + H*", "times": "2", "rev-vdW-DF2": [-0.87, 0.71, 7.1, 8.4, 9.3], "r²SCAN+rVV10": [-0.95, 0.84, 5.7, 7.2, 8.3], "optB88-vdW": [-0.91, 0.65, 7.7, 8.9, 9.7], "RPBE": [-1.19, 0.41, 10.3, 11.0, 11.5], "bonds_at_the_saddle": "C–H 1.17 Å", "log10_prefactor": 14.6}, {"step": "C2* + H* → CHC*", "times": "2", "rev-vdW-DF2": [-0.73, 0.61, 6.5, 7.7, 8.5], "r²SCAN+rVV10": [-0.7, 0.67, 5.8, 7.1, 8.0], "optB88-vdW": [-0.73, 0.62, 6.4, 7.6, 8.4], "RPBE": [-0.8, 0.6, 6.6, 7.7, 8.5], "bonds_at_the_saddle": "C–H 1.58 Å", "log10_prefactor": 13.0}, {"step": "2 CHC* → CCHCHC*", "rev-vdW-DF2": [0.29, 1.6, -4.2, -1.2, 0.9], "r²SCAN+rVV10": [0.35, 1.71, -5.4, -2.2, 0.0], "optB88-vdW": [0.3, 1.59, -4.2, -1.2, 0.9], "RPBE": [0.27, 1.64, -4.6, -1.6, 0.6], "bonds_at_the_saddle": "C–C 2.00 Å", "log10_prefactor": 12.8}, {"step": "CO* + O* → CO2*", "times": "2", "rev-vdW-DF2": [0.86, 0.95, 2.3, 4.0, 5.2], "r²SCAN+rVV10": [0.84, 1.04, 1.4, 3.3, 4.6], "optB88-vdW": [0.95, 1.0, 1.4, 3.2, 4.5], "RPBE": [1.14, 1.14, -0.6, 1.6, 3.1], "bonds_at_the_saddle": "C–O 1.71 Å", "log10_prefactor": 12.4}, {"step": "CO2* → CO2(g)", "times": "2", "rev-vdW-DF2": [0.3, 0.3, 13.0, 13.1, 13.1], "r²SCAN+rVV10": [0.59, 0.59, 10.5, 11.6, 12.3], "optB88-vdW": [0.24, 0.24, 13.0, 13.1, 13.1], "RPBE": [-0.64, 0.0, 13.0, 13.1, 13.1], "log10_prefactor": 15.7}, {"step": "H* + O* → OH*", "times": "13", "rev-vdW-DF2": [-0.02, 0.82, 5.0, 6.5, 7.5], "r²SCAN+rVV10": [-0.02, 0.93, 3.8, 5.5, 6.7], "optB88-vdW": [-0.04, 0.86, 4.6, 6.1, 7.2], "RPBE": [-0.07, 0.84, 4.8, 6.2, 7.3], "bonds_at_the_saddle": "O–H 1.40 Å", "log10_prefactor": 13.6}, {"step": "2 OH* → H2O* + O*", "times": "13/2", "rev-vdW-DF2": [0.47, 0.47, 9.8, 10.8, 11.4], "r²SCAN+rVV10": [0.59, 0.59, 8.5, 9.7, 10.6], "optB88-vdW": [0.47, 0.47, 9.8, 10.8, 11.3], "RPBE": [0.35, 0.35, 10.9, 11.2, 11.5], "bonds_at_the_saddle": "O–H 1.22 Å, H–O 1.22 Å", "log10_prefactor": 14.9}, {"step": "H2O* → H2O(g)", "times": "13/2", "rev-vdW-DF2": [0.56, 0.56, 9.5, 10.3, 10.9], "r²SCAN+rVV10": [0.72, 0.72, 7.8, 9.0, 9.7], "optB88-vdW": [0.56, 0.56, 9.5, 10.3, 10.9], "RPBE": [0.14, 0.14, 13.0, 13.1, 13.1], "log10_prefactor": 15.3}]}, {"dose": "O3", "sum": "CCHCHCCCHCHC* + CCHCHC* + 75/2 O3(g) → 12 CO2(g) + 75/2 O2(g) + 3 H2O(g) + 21/2 O*", "steps": [{"step": "CCHCHCCCHCHC* → CHCHCCCHCHC* + C*", "rev-vdW-DF2": [-0.45, 1.45, -1.2, 1.4, 3.2], "r²SCAN+rVV10": [-0.53, 1.59, -2.7, 0.2, 2.2], "optB88-vdW": [-0.36, 1.48, -1.5, 1.2, 3.0], "RPBE": [-0.43, 1.39, -0.5, 2.0, 3.7], "bonds_at_the_saddle": "C–C 2.02 Å", "log10_prefactor": 14.2}, {"step": "CHCHCCCHCHC* → CCHCHCC* + C2H2*", "rev-vdW-DF2": [-0.05, 1.35, -0.7, 1.7, 3.4], "r²SCAN+rVV10": [-0.14, 1.39, -1.1, 1.4, 3.2], "optB88-vdW": [-0.06, 1.36, -0.9, 1.6, 3.3], "RPBE": [-0.1, 1.36, -0.9, 1.6, 3.3], "bonds_at_the_saddle": "C–C 2.02 Å", "log10_prefactor": 13.6}, {"step": "CCHCHCC* → CCHCHC* + C*", "rev-vdW-DF2": [-0.43, 1.38, -0.4, 2.0, 3.8], "r²SCAN+rVV10": [-0.5, 1.5, -1.7, 1.0, 2.9], "optB88-vdW": [-0.3, 1.49, -1.6, 1.1, 3.0], "RPBE": [-0.45, 1.35, -0.1, 2.3, 4.0], "bonds_at_the_saddle": "C–C 1.87 Å", "log10_prefactor": 14.2}, {"step": "O3(g) → O2* + O*", "times": "75/2", "note": "No minimum was found for O3*, whose pieces stand for it.", "rev-vdW-DF2": [-5.43, 0.0, 5.1, 5.0, 5.0], "r²SCAN+rVV10": [-5.93, 0.0, 5.1, 5.0, 5.0], "optB88-vdW": [-5.52, 0.0, 5.1, 5.0, 5.0], "RPBE": [-4.49, 0.0, 5.1, 5.0, 5.0]}, {"step": "O2* → O2(g)", "times": "75/2", "rev-vdW-DF2": [2.0, 2.0, -4.0, -0.4, 2.1], "r²SCAN+rVV10": [1.94, 1.94, -3.5, 0.0, 2.5], "optB88-vdW": [2.02, 2.02, -4.3, -0.6, 1.9], "RPBE": [1.32, 1.32, 3.2, 5.5, 7.1], "log10_prefactor": 17.1}, {"step": "CCHCHC* + O* → CCHCHCO*", "times": "2", "rev-vdW-DF2": [-0.09, 1.01, 1.8, 3.6, 4.9], "r²SCAN+rVV10": [0.03, 1.08, 1.0, 3.0, 4.4], "optB88-vdW": [-0.21, 0.92, 2.7, 4.4, 5.6], "RPBE": [-0.31, 1.05, 1.4, 3.3, 4.7], "bonds_at_the_saddle": "C–O 2.13 Å", "log10_prefactor": 12.5}, {"step": "CCHCHCO* → CHCHC* + CO*", "times": "2", "rev-vdW-DF2": [-0.69, 0.79, 5.3, 6.8, 7.8], "r²SCAN+rVV10": [-0.83, 0.75, 5.7, 7.1, 8.0], "optB88-vdW": [-0.7, 0.82, 5.0, 6.5, 7.5], "RPBE": [-0.8, 0.77, 5.5, 6.9, 7.9], "bonds_at_the_saddle": "C–C 1.65 Å", "log10_prefactor": 13.7}, {"step": "CHCHC* + O* → CHCHCO*", "times": "2", "rev-vdW-DF2": [-0.12, 0.76, 4.9, 6.2, 7.2], "r²SCAN+rVV10": [-0.05, 0.88, 3.6, 5.2, 6.3], "optB88-vdW": [-0.09, 0.78, 4.6, 6.0, 7.0], "RPBE": [-0.29, 0.82, 4.2, 5.7, 6.8], "bonds_at_the_saddle": "C–O 2.00 Å", "log10_prefactor": 12.9}, {"step": "CHCHCO* → C2H2* + CO*", "times": "2", "rev-vdW-DF2": [-1.49, 0.05, 12.3, 12.4, 12.5], "r²SCAN+rVV10": [-1.59, 0.04, 12.5, 12.6, 12.6], "optB88-vdW": [-1.53, 0.07, 12.2, 12.3, 12.3], "RPBE": [-1.63, 0.05, 12.3, 12.4, 12.5], "bonds_at_the_saddle": "C–C 1.70 Å", "log10_prefactor": 12.9}, {"step": "C2H2* + O* → CHCHO*", "times": "3", "rev-vdW-DF2": [0.42, 1.32, -1.3, 1.1, 2.9], "r²SCAN+rVV10": [0.38, 1.36, -1.8, 0.8, 2.6], "optB88-vdW": [0.41, 1.33, -1.4, 1.1, 2.8], "RPBE": [0.44, 1.35, -1.7, 0.8, 2.6], "bonds_at_the_saddle": "C–O 1.91 Å", "log10_prefactor": 12.7}, {"step": "CHCHO* → HCO* + CH*", "times": "3", "rev-vdW-DF2": [-0.62, 1.0, 3.1, 4.8, 6.1], "r²SCAN+rVV10": [-0.67, 1.11, 1.9, 3.9, 5.3], "optB88-vdW": [-0.52, 1.01, 3.0, 4.8, 6.1], "RPBE": [-0.6, 0.88, 4.4, 5.9, 7.0], "bonds_at_the_saddle": "C–C 1.88 Å", "log10_prefactor": 13.7}, {"step": "CH* + O* → HCO*", "times": "3", "rev-vdW-DF2": [0.26, 0.91, 2.9, 4.6, 5.8], "r²SCAN+rVV10": [0.32, 1.0, 1.9, 3.8, 5.1], "optB88-vdW": [0.23, 0.84, 3.7, 5.2, 6.3], "RPBE": [0.28, 0.93, 2.7, 4.4, 5.7], "bonds_at_the_saddle": "C–O 1.99 Å", "log10_prefactor": 12.6}, {"step": "HCO* + O* → HCOO*", "times": "6", "rev-vdW-DF2": [-0.08, 0.63, 6.0, 7.2, 8.1], "r²SCAN+rVV10": [-0.02, 0.71, 5.1, 6.4, 7.4], "optB88-vdW": [-0.15, 0.6, 6.3, 7.5, 8.3], "RPBE": [-0.38, 0.58, 6.5, 7.6, 8.4], "bonds_at_the_saddle": "O–C 1.85 Å", "log10_prefactor": 12.7}, {"step": "HCOO* → CO2* + H*", "times": "6", "rev-vdW-DF2": [0.07, 0.82, 4.9, 6.1, 7.1], "r²SCAN+rVV10": [-0.09, 0.73, 5.8, 7.0, 7.8], "optB88-vdW": [0.2, 0.94, 3.6, 5.1, 6.2], "RPBE": [0.33, 1.07, 2.3, 4.0, 5.2], "bonds_at_the_saddle": "C–H 1.28 Å", "log10_prefactor": 13.4}, {"step": "CO2* → CO2(g)", "times": "12", "values": "as above"}, {"step": "C* + O* → CO*", "times": "2", "rev-vdW-DF2": [-0.7, 1.42, -2.4, 0.2, 2.1], "r²SCAN+rVV10": [-0.64, 1.54, -3.7, -0.9, 1.2], "optB88-vdW": [-0.81, 1.34, -1.6, 0.9, 2.7], "RPBE": [-1.04, 1.44, -2.6, 0.1, 2.0], "bonds_at_the_saddle": "C–O 2.00 Å", "log10_prefactor": 12.7}, {"step": "CO* + O* → CO2*", "times": "6", "values": "as above"}, {"step": "H* + O* → OH*", "times": "6", "values": "as above"}, {"step": "2 OH* → H2O* + O*", "times": "3", "values": "as above"}, {"step": "H2O* → H2O(g)", "times": "3", "values": "as above"}]}]}, "competing_reactions": {"fastest_steps_of_each_reactant_and_ligand": {"Ir(MeCp)(cod)*": [{"step": "Ir(MeCp)(cod)* + O* → Ir(cod)* + cyclo[C(CH3)CH(O)CHCHCH]*", "values": "as above"}, {"step": "Ir(MeCp)(cod)* → Ir(cod)* + (MeCp)*", "note": "Its top isn't a converged saddle, but is held where a learned potential's was.", "rev-vdW-DF2": [-4.06, 0.15, 11.5, 11.7, 11.8], "r²SCAN+rVV10": [-4.36, 0.11, 11.9, 12.0, 12.1], "optB88-vdW": [-4.0, 0.19, 11.0, 11.3, 11.5], "RPBE": [-3.33, 0.23, 10.6, 11.0, 11.2], "log10_prefactor": 13.0}, {"step": "Ir(MeCp)(cod)* + H* → Ir(cod)* + MeCpH*", "note": "Its top isn't a converged saddle, but is held where a learned potential's was.", "rev-vdW-DF2": [-3.34, 0.08, 11.2, 11.3, 11.4], "r²SCAN+rVV10": [-3.5, 0.03, 11.8, 11.7, 11.7], "optB88-vdW": [-3.34, 0.14, 10.6, 10.8, 10.9], "RPBE": [-2.68, 0.18, 10.2, 10.4, 10.6], "log10_prefactor": 12.0}, {"step": "Ir(MeCp)(cod)* → Ir(MeCp)(cod)(g)", "rev-vdW-DF2": [1.7, 1.7, 0.1, 3.2, 5.3], "r²SCAN+rVV10": [2.11, 2.11, -4.2, -0.4, 2.3], "optB88-vdW": [1.71, 1.71, 0.0, 3.1, 5.2], "RPBE": [-0.1, 0.0, 13.0, 13.1, 13.1], "log10_prefactor": 18.1}], "(MeCp)*": [{"step": "(MeCp)* → cyclo[C(CH2)CHCHCHCH]* + H*", "rev-vdW-DF2": [-0.45, 0.55, 7.6, 8.5, 9.1], "r²SCAN+rVV10": [-0.57, 0.52, 8.0, 8.8, 9.3], "optB88-vdW": [-0.39, 0.62, 6.8, 7.8, 8.5], "RPBE": [-0.3, 0.67, 6.3, 7.4, 8.2], "bonds_at_the_saddle": "C–H 1.31 Å", "log10_prefactor": 13.3}, {"step": "(MeCp)* + O* → cyclo[C(CH2)CHCHCHCH]* + OH*", "rev-vdW-DF2": [-0.47, 0.67, 6.1, 7.1, 7.9], "r²SCAN+rVV10": [-0.59, 0.71, 5.7, 6.8, 7.6], "optB88-vdW": [-0.43, 0.68, 6.0, 7.0, 7.8], "RPBE": [-0.37, 0.72, 5.6, 6.8, 7.5], "bonds_at_the_saddle": "C–H 1.35 Å, H–O 1.20 Å", "log10_prefactor": 13.1}], "cod*": [{"step": "cod* → cyclo[CH2CH2CHCHCH2CHCHCH]* + H*", "rev-vdW-DF2": [-0.71, 0.35, 9.4, 10.0, 10.4], "r²SCAN+rVV10": [-0.87, 0.33, 9.7, 10.2, 10.6], "optB88-vdW": [-0.64, 0.4, 8.9, 9.6, 10.0], "RPBE": [-0.58, 0.43, 8.6, 9.3, 9.8], "bonds_at_the_saddle": "C–H 1.18 Å", "log10_prefactor": 13.1}, {"step": "cod* → cyclo[CCH2CH2CHCHCH2CH2CH]* + H*", "rev-vdW-DF2": [-0.25, 0.53, 9.2, 9.9, 10.5], "r²SCAN+rVV10": [-0.43, 0.51, 9.4, 10.1, 10.6], "optB88-vdW": [-0.1, 0.6, 8.5, 9.3, 9.9], "RPBE": [-0.06, 0.6, 8.5, 9.4, 10.0], "bonds_at_the_saddle": "C–H 1.51 Å", "log10_prefactor": 14.6}, {"step": "cod* + O* → cyclo[CCH2CH2CHCHCH2CH2CH]* + OH*", "rev-vdW-DF2": [-0.27, 0.75, 6.1, 7.2, 8.1], "r²SCAN+rVV10": [-0.45, 0.76, 5.9, 7.1, 8.0], "optB88-vdW": [-0.14, 0.81, 5.4, 6.7, 7.6], "RPBE": [-0.13, 0.86, 4.9, 6.3, 7.2], "bonds_at_the_saddle": "C–H 1.37 Å, H–O 1.25 Å", "log10_prefactor": 13.8}, {"step": "cod* → cod(g)", "rev-vdW-DF2": [2.84, 2.84, -11.4, -6.1, -2.4], "r²SCAN+rVV10": [3.3, 3.3, -16.3, -10.1, -5.8], "optB88-vdW": [2.72, 2.72, -10.1, -5.0, -1.5], "RPBE": [0.82, 0.82, 10.1, 11.7, 12.7], "log10_prefactor": 18.9}]}, "the_precursor_alone": {"about": "One dose and purge of the precursor on the clean face at 400 °C, in rev-vdW-DF2's simulation.", "gases_given_off_less_taken_up_per_nm2": {"H2(g)": 8.7, "Ir(MeCp)(cod)(g)": -1.2}, "left_on_each_nm2": {"CCHCC*": 1.9, "C*": 1.6, "CCHCHCCCHCHC*": 0.86, "CCHCHCC*": 0.16}, "one_of_its_routes": "Ir(MeCp)(cod)(g) → Ir(s) + CCHCHCCCHCHC* + 3/2 CCHCC* + 27/4 H2(g)", "steps": [{"step": "Ir(MeCp)(cod)(g) → Ir(MeCp)(cod)*", "values": "as above"}, {"step": "Ir(MeCp)(cod)* → Ir(cod)* + (MeCp)*", "values": "as above"}, {"step": "Ir(cod)* → Ir(cyclo[CCH2CH2CHCHCH2CH2CH])* + H*", "values": "as above"}, {"step": "Ir(cyclo[CCH2CH2CHCHCH2CH2CH])* → Ir* + cyclo[CCH2CH2CHCHCH2CH2CH]*", "values": "as above"}, {"step": "cyclo[CCH2CH2CHCHCH2CH2CH]* → cyclo[CCCH2CH2CHCHCH2CH2]* + H*", "values": "as above"}, {"step": "cyclo[CCCH2CH2CHCHCH2CH2]* → cyclo[CCCH2CH2CCHCH2CH2]* + H*", "values": "as above"}, {"step": "cyclo[CCCH2CH2CCHCH2CH2]* → cyclo[CCCH2CH2CCCH2CH2]* + H*", "values": "as above"}, {"step": "cyclo[CCCH2CH2CCCH2CH2]* → cyclo[CCCH2CH2CCCH2CH]* + H*", "values": "as above"}, {"step": "cyclo[CCCH2CH2CCCH2CH]* → cyclo[CCCH2CH2CCCHCH]* + H*", "values": "as above"}, {"step": "cyclo[CCCH2CH2CCCHCH]* → cyclo[CCCH2CHCCCHCH]* + H*", "values": "as above"}, {"step": "cyclo[CCCH2CHCCCHCH]* → CCH2CHCCCHCHC*", "values": "as above"}, {"step": "CCH2CHCCCHCHC* → CCHCHCCCHCHC* + H*", "values": "as above"}, {"step": "(MeCp)* → cyclo[C(CH2)CHCHCHCH]* + H*", "values": "as above"}, {"step": "cyclo[C(CH2)CHCHCHCH]* → cyclo[C(CH)CHCHCHCH]* + H*", "rev-vdW-DF2": [0.1, 0.78, 6.2, 7.4, 8.2], "r²SCAN+rVV10": [0.04, 0.77, 6.3, 7.4, 8.3], "optB88-vdW": [0.23, 0.91, 4.8, 6.2, 7.2], "RPBE": [0.24, 0.91, 4.8, 6.2, 7.2], "bonds_at_the_saddle": "C–H 1.53 Å", "log10_prefactor": 14.2}, {"step": "cyclo[C(CH)CHCHCHCH]* → CHCHCHCHCCH*", "rev-vdW-DF2": [-0.37, 0.8, 5.0, 6.4, 7.4], "r²SCAN+rVV10": [-0.49, 0.8, 5.0, 6.5, 7.5], "optB88-vdW": [-0.37, 0.82, 4.7, 6.2, 7.3], "RPBE": [-0.37, 0.81, 4.9, 6.3, 7.4], "bonds_at_the_saddle": "C–C 1.97 Å", "log10_prefactor": 13.5}, {"step": "CHCHCHCHCCH* → CHCHCCHCCH* + H*", "rev-vdW-DF2": [-0.09, 0.67, 7.7, 8.7, 9.4], "r²SCAN+rVV10": [-0.19, 0.64, 8.1, 9.0, 9.7], "optB88-vdW": [-0.01, 0.78, 6.6, 7.8, 8.7], "RPBE": [-0.01, 0.75, 6.9, 8.0, 8.8], "bonds_at_the_saddle": "C–H 1.39 Å", "log10_prefactor": 14.6}, {"step": "CHCHCCHCCH* → CHCHCCHCC* + H*", "rev-vdW-DF2": [0.18, 0.94, 4.5, 6.1, 7.2], "r²SCAN+rVV10": [0.07, 0.92, 4.7, 6.2, 7.3], "optB88-vdW": [0.25, 1.0, 3.9, 5.5, 6.7], "RPBE": [0.23, 0.98, 4.1, 5.7, 6.9], "bonds_at_the_saddle": "C–H 1.48 Å", "log10_prefactor": 14.3}, {"step": "CHCHCCHCC* → CCHCC* + C2H2*", "rev-vdW-DF2": [0.06, 1.3, -0.1, 2.2, 3.9], "r²SCAN+rVV10": [0.03, 1.33, -0.4, 2.0, 3.6], "optB88-vdW": [0.06, 1.31, -0.2, 2.1, 3.8], "RPBE": [0.02, 1.31, -0.2, 2.1, 3.8], "bonds_at_the_saddle": "C–C 2.07 Å", "log10_prefactor": 13.6}, {"step": "C2H2* → CHC* + H*", "rev-vdW-DF2": [0.21, 0.94, 4.5, 6.1, 7.2], "r²SCAN+rVV10": [0.11, 0.92, 4.7, 6.2, 7.3], "optB88-vdW": [0.27, 1.0, 3.9, 5.6, 6.8], "RPBE": [0.26, 0.98, 4.1, 5.7, 6.9], "bonds_at_the_saddle": "C–H 1.47 Å", "log10_prefactor": 14.3}, {"step": "CHC* → C2* + H*", "times": "1/2", "rev-vdW-DF2": [0.73, 1.34, 0.0, 2.3, 3.9], "r²SCAN+rVV10": [0.7, 1.37, -0.4, 2.0, 3.7], "optB88-vdW": [0.73, 1.35, -0.1, 2.2, 3.9], "RPBE": [0.8, 1.4, -0.7, 1.7, 3.4], "bonds_at_the_saddle": "C–H 1.58 Å", "log10_prefactor": 14.1}, {"step": "CHC* + C2* → CCHCC*", "times": "1/2", "rev-vdW-DF2": [-0.15, 1.32, -1.1, 1.3, 3.0], "r²SCAN+rVV10": [-0.13, 1.36, -1.7, 0.9, 2.7], "optB88-vdW": [-0.12, 1.32, -1.2, 1.3, 3.0], "RPBE": [-0.13, 1.35, -1.6, 1.0, 2.8], "bonds_at_the_saddle": "C–C 2.11 Å", "log10_prefactor": 12.9}, {"step": "2 H* → H2*, with no saddle by assumption", "times": "27/4", "note": "Many starts of H2* fell apart as they relaxed on the learned potential PET-MAD, so the simulation lets it split and rejoin with no saddle, beside any path that has one. DFT didn't test that.", "reaction_energy_eV": {"rev-vdW-DF2": 1.24, "r²SCAN+rVV10": 1.51, "optB88-vdW": 1.13, "RPBE": 1.04}}, {"step": "H2* → H2(g)", "times": "27/4", "rev-vdW-DF2": [0.05, 0.05, 11.7, 11.6, 11.6], "r²SCAN+rVV10": [0.07, 0.07, 11.5, 11.5, 11.4], "optB88-vdW": [0.06, 0.06, 11.5, 11.5, 11.5], "RPBE": [-0.03, 0.0, 12.6, 12.3, 12.2], "log10_prefactor": 12.1}, {"step": "Ir* → Ir(s)", "values": "as above"}]}, "by_thermodynamics": {"about": "Each reactant's most favourable overall reaction by itself or with the film, whatever its rate, among the calculated solids and this network's gases, by rev-vdW-DF2's free energy at 300 °C.", "Ir(MeCp)(cod)": {"reaction": "Ir(MeCp)(cod)(g) → Ir(s) + 37/4 C(s) + 19/4 CH4(g)", "electronic energy, and free energy at 200, 300 and 400 °C with each gas at 1 bar, in eV": {"rev-vdW-DF2": [-5.68, -8.34, -8.84, -9.31], "r²SCAN+rVV10": [-5.86, -8.53, -9.02, -9.5], "optB88-vdW": [-5.87, -8.53, -9.03, -9.5], "RPBE": [-5.0, -7.67, -8.16, -8.64]}, "agreement": "The functionals agree on the sign at 300 °C, where they differ by up to 0.87 eV, or 10% of its mean size."}, "O3": {"reaction": "3/2 Ir(s) + O3(g) → 3/2 IrO2(s)", "electronic energy, and free energy at 200, 300 and 400 °C with each gas at 1 bar, in eV": {"rev-vdW-DF2": [-5.52, -4.38, -4.16, -3.93], "r²SCAN+rVV10": [-6.27, -5.12, -4.9, -4.68], "optB88-vdW": [-5.96, -4.81, -4.59, -4.37], "RPBE": [-4.19, -3.04, -2.82, -2.6]}, "agreement": "The functionals agree on the sign at 300 °C, where they differ by up to 2.08 eV, or 51% of its mean size."}}, "decomposition_in_the_gas": {"method": "Single points in Gaussian bases in our DFT code, on PBE0-D3(BJ) structures, for the single steps that a search with the learned potential OrbMol-v2 found likeliest. Saddles have transition-state theory's rates, and bonds that break without one a ceiling, from rejoining at every collision. The rates are for 10 Pa of the vapour in 100 Pa of N2, and are forward ones alone, so less is lost where the products rejoin. Surfaces, chains and routes of several steps aren't counted, and can be far faster. Against 5 measured rates of silanes' and aluminium alkyls' eliminations at high pressure, the rates were off by a mean factor of 18.1 in ωB97M-V, 19.8 in PBE0-D3(BJ) and 86.0 in r²SCAN-D4. As free-energy barriers, in ωB97M-V, 8 differences between them of over 0.2 eV (0.68 on average) were 29% off, and 100% had the right sign. So ωB97M-V missed our pass mark (tenfold, with differences under 50% off and 85% right in sign). No transition metal's rate was checked, nor the slowing at low pressure. These rates aren't in the simulation.", "Ir(MeCp)(cod)": {"fastest_at_400_°C": "Ir(MeCp)(cod) → Ir(cyclo[CH2CH2CHCHCH2CHCHCH])(MeCp) + H", "doubts": ["A cyclic diene can pass its hydrogens to the metal and on to another ligand, or lose them as H2, in several steps, which the total lacks."], "log10 of a ceiling on the calculated channels' forward rate per second at 200, 300 and 400 °C": {"ωB97M-V": [-23.8, -17.2, -12.4], "PBE0-D3(BJ)": [-21.4, -15.3, -10.9], "r²SCAN-D4": [-20.0, -14.2, -10.0], "ωB97M(2)": [-23.6, -16.8, -12.2]}}, "O3": {"fastest_at_400_°C": "O3 → O2 + O", "log10 of a ceiling on the calculated channels' forward rate per second at 200, 300 and 400 °C": {"ωB97M-V": [0.5, 1.8, 2.7], "PBE0-D3(BJ)": [0.5, 1.8, 2.7], "r²SCAN-D4": [-1.4, 0.2, 1.4], "ωB97M(2)": [0.3, 1.6, 2.5], "CCSD(T)": [-1.6, 0.1, 1.3]}}}}, "simulated_growth": {"about": "Simulated every 25 °C. Growth is the metal's atoms a nm² in the last cycle, and counts from 0.15. It's unlimited, as in chemical vapour deposition, if it's over 30 or if a dose of the precursor by itself still deposits over a quarter as much after 200 to 1,900 s of it, on the shared steps, which lack any traps or routes that this cycle's add. That deposit may then still be changing, by tenfold or more. What one reactant deposits otherwise is named at about that share, and etching is a net loss of the metal. Such rates assume an endless supply of gas. Self-limited growth needn't be saturated, since the cycle may clear the residues that stop a reactant by itself. A window is where growth is self-limited, the metal's share of the deposit is within 9 at.% of the film's, the precursor doesn't go on depositing with its residues, and no foreign solid is named. One is named only if it's favoured at the end of every dose (in unlimited growth, of the precursor's), among the elements and the incomplete set of compounds, nearly all binary, that were calculated. The face also has to hold over one atom a nm² of each of its foreign elements, even if only in whole ligands, so a solid may be favoured within a window too. Of several, the one that gains most for each of its atoms is named, though another may be more stable. Where the cycles swing, and no solid passes that test in all of them, one that passes it in over half of them is named. All four functionals put every checked deposition from a halide, a carbonyl or RuO4 too far uphill, by about half of its enthalpy's mean size, so a lack of growth, or etching, may be false even where they agree.", "doubt": "The precursor's carbon has no sink in the model's main runs, so any that stays shuts the face, and limits the growth by assumption. A lack of deposition by the precursor alone, or a window's upper end, is therefore no sign that it's stable. In the other limit, if its carbon can also become graphite with no barrier, which may be too easy, the precursor alone first goes on depositing at 325 °C in rev-vdW-DF2. Only bare C atoms and chains become graphite, so any other fragments can jam the face, and delay that by over 100 K. IrO2 or IrO3 leaves as fast as its vapour pressure in the model allows at 325 to 650 °C in rev-vdW-DF2; 500 to 650 °C in r²SCAN+rVV10; 350 to 650 °C in optB88-vdW. That rate is an upper bound, and the pressure can be several powers of ten off, so any etching, onset or end of growth there is unsure. At 250 °C in r²SCAN+rVV10; 225 °C in optB88-vdW the cycles don't settle, but swing, and their mean is given. Such swings need the model's uniform layer, and may not be real. Up to 400 °C the film is etched as IrO3 in only some functionals (375 to 400 °C in rev-vdW-DF2; 400 °C in optB88-vdW; 50 to 400 °C in RPBE), so that may be their error. At 50 °C that gas's vapour pressure is about 1e-21 Pa in rev-vdW-DF2, 1e-30 Pa in r²SCAN+rVV10, 1e-22 Pa in optB88-vdW and 1e2 Pa in RPBE. Whether rev-vdW-DF2 has a window rests on which adsorbates are assumed to crowd each other.", "rev-vdW-DF2": {"outcomes": {"50 to 200 °C": "no growth of Ir, with solid IrO2 favoured", "225 to 350 °C": "self-limited growth", "375 to 650 °C": "etching"}, "°C": [100, 150, 200, 250, 300, 350, 400], "Ir in a cycle": [0, 0, 0, 1.7, 1.7, 1.2, -5.4], "Ir from the precursor alone, with no sink for its carbon": [0, 0, 0, 0, 0, 0, 0], "Ir from the precursor alone, if its residues can form solids, and its carbon graphite, with no barrier": [0, 0, 0, 0, 0.0065, 4.0, 73], "C left in broken ligands by its first dose": [20, 22, 22, 21, 21, 20, 17], "at_200_°C_where_the_cycles_give_no_growth": {"left_on_each_nm2": {"O*": 13, "CHCHCCCHCHC*": 1.8, "CCHCHCCCHCHC*": 0.67, "CCHCHCC*": 0.39}, "most_limiting_step": "CCHCHCC* → CCHCHC* + C*, in the dose and purge of O3. Its barrier on the bare face is 1.38 eV. Made ten times faster both ways, it raises the growth a few cycles later from 0.00066 to 0.11, the most of 3 tried that pile up no residue. Over the last 20 of 200 more cycles the mean growth is 0.19 with that haste, and 0.00083 without."}}, "r²SCAN+rVV10": {"outcomes": {"50 to 225 °C": "no growth of Ir, with solid IrO2 favoured", "250 to 550 °C": "self-limited growth", "575 to 650 °C": "etching"}, "°C": [100, 150, 200, 250, 300, 350, 400], "Ir in a cycle": [0, 0, 0, 0.77, 1.7, 1.7, 1.6], "Ir from the precursor alone, with no sink for its carbon": [0, 0, 0, 0, 0, 0, 0], "Ir from the precursor alone, if its residues can form solids, and its carbon graphite, with no barrier": [0, 0, 0, 0, 0, 1.8, 2.1], "where_the_layer_swings_from_cycle_to_cycle_so_that_the_last_ones'_mean_is_given": "250 °C", "C left in broken ligands by its first dose": [22, 24, 23, 23, 22, 21, 20], "at_225_°C_where_the_cycles_give_no_growth": {"left_on_each_nm2": {"O*": 13, "CCHCHCCCHCHC*": 1.5, "CHCHCCCHCHC*": 1.1, "CCHCHCC*": 0.54}, "most_limiting_step": "CHCHCCCHCHC* → CCHCHCC* + C2H2*, in the dose and purge of O3. Its barrier on the bare face is 1.39 eV. Made ten times faster both ways, it raises the growth a few cycles later from 0.00069 to 0.11, the most of 2 tried that pile up no residue. Over the last 20 of 200 more cycles the mean growth is 0.11 with that haste, and 0.00052 without."}}, "optB88-vdW": {"outcomes": {"50 to 200 °C": "no growth of Ir, with solid IrO2 favoured", "225 to 375 °C": "self-limited growth", "400 to 650 °C": "etching"}, "°C": [100, 150, 200, 250, 300, 350, 400], "Ir in a cycle": [0, 0, 0, 1.7, 1.8, 1.6, -0.56], "Ir from the precursor alone, with no sink for its carbon": [0, 0, 0, 0, 0, 0, 0], "Ir from the precursor alone, if its residues can form solids, and its carbon graphite, with no barrier": [0, 0, 0, 0, 0.0058, 2.1, 38], "where_the_layer_swings_from_cycle_to_cycle_so_that_the_last_ones'_mean_is_given": "225 °C", "C left in broken ligands by its first dose": [18, 21, 21, 21, 21, 20, 20], "at_200_°C_where_the_cycles_give_no_growth": {"left_on_each_nm2": {"O*": 13, "CCHCHCCCHCHC*": 1.9, "CHCHCCCHCHC*": 0.99, "CCHCHCC*": 0.21}, "most_limiting_step": "The face is still slowly filling with C, of which the doses remove less than they bring."}}, "RPBE": {"outcomes": {"50 to 650 °C": "etching"}, "°C": [100, 150, 200, 250, 300, 350, 400], "Ir in a cycle": [-1500, -16000000, -15000000, -14000000, -12000000, -11000000, -10000000], "Ir from the precursor alone, with no sink for its carbon": [0, 0, 0, 0, 0, 0, 0], "Ir from the precursor alone, if its residues can form solids, and its carbon graphite, with no barrier": [0, 0, 0, 0, 0, 0, 0], "C left in broken ligands by its first dose": [0, 0, 0, 0.0079, 0.014, 0.024, 0.038]}, "rev-vdW-DF2, if every adsorbate crowds every other": {"50 to 75 °C": "no growth of Ir, with solid IrO2 favoured", "100 to 225 °C": "no growth of Ir, with solid C favoured", "250 to 350 °C": "self-limited growth, with solid C favoured", "375 to 650 °C": "etching"}}, "one_simulated_cycle": {"about": "Cycle 3 of rev-vdW-DF2's simulation at 300 °C, on each nm². Only the largest amounts are given.", "doses": [{"dose": "Ir(MeCp)(cod)", "gases_given_off_less_taken_up": {"H2O(g)": 8.8, "H2(g)": 2.7, "CO2(g)": 2.0, "Ir(MeCp)(cod)(g)": -1.7, "CO(g)": 0.48}, "left_after_its_purge": {"CCHCHCCCHCHC*": 1.6, "CCHCC*": 1.0, "CCHCHC*": 0.48, "C*": 0.4, "CHCC*": 0.19, "CCHCHCC*": 0.16}}, {"dose": "O3", "gases_given_off_less_taken_up": {"O2(g)": 24000000, "O3(g)": -16000000, "CO2(g)": 21, "H2O(g)": 4.7, "IrO3(g)": 0.015}, "left_after_its_purge": {"O*": 13}}]}, "simulated_window_up_to_400_°C": {"rev-vdW-DF2": "225 to 350 °C", "r²SCAN+rVV10": "250 to 400 °C", "optB88-vdW": "225 to 375 °C", "RPBE": "none", "agreement": "The functionals disagree on whether there is one.", "rev-vdW-DF2, if every adsorbate crowds every other": "none", "rev-vdW-DF2, if the steps whose tops weren't found have no barrier": "225 to 350 °C", "what the precursor's own deposition leaves of each window if its carbon can also become graphite with no barrier": {"rev-vdW-DF2": "225 to 300 °C", "r²SCAN+rVV10": "250 to 325 °C", "optB88-vdW": "225 to 300 °C"}, "caveat": "Within rev-vdW-DF2's window, a long dose of the precursor by itself favours solid C. It might go on decomposing on that solid, which the model can't show, so a real window may end far lower.", "solids_within_a_cycle": "At 300 °C rev-vdW-DF2 favours solid C after Ir(MeCp)(cod), by 0.84 eV an atom; and IrO2 after O3, by 0.43 eV an atom. The model keeps such atoms on top, for another dose to remove, so a real film may be less pure, or that solid."}}